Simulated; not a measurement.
{"material": "Fm-3m Ca(100) on Fm-3m HgPo(100)", "family": "joints between two conductors", "design": {"substrate": "HgPo", "film": "Ca", "fit": 1}, "method": "Our DFT code. r²SCAN+rVV10 with PAW at 480 eV and a dipole correction, on two stoichiometric slabs that meet at one interface, in vacuum. Each slab is about 12 Å thick. The learned potential PET-MAD, with D3, thins the strained film, relaxes each slab's far face, and searches the placings of a few stored endings. It moves a magnetic metal, and some other magnets, only as a whole, and those thin as a usual metal does. For up to three pairs of endings, DFT then relaxes up to 6 Å on each side of the interface, with the rest of the film rigid, and the same atoms of each slab alone. The values are those of the pair with the highest work of separation less the cost of its two cuts, which is the potential's less what the bare slabs gain in DFT. The crystals were relaxed once beforehand in VASP's r²SCAN+rVV10, and PET-MAD ranked their faces.", "check_against_measurements": {"summary": "The works were compared with published values for 30 pairs. The 6 pairs of solid elements, whose values rest on estimated surface energies, were 0.27 J/m² off (root mean square), but the 24 of a metal on a carbide, nitride or boride, mostly measured as liquid drops and then raised by 28% (the median by which the solid metals' calculated surface energies exceed their liquids' measured surface tensions), were 1.3 J/m² too high on average, and their differences hardly beat predicting none (1.15 against 1.26 J/m²). The work functions of 41 faces, nearly all of elements, were 0.31 eV off, and 0.11 eV too low on average. Works between other compounds, and the distance, are unchecked. About a fifth of the library was added after this comparison: most of its magnets, ordered alloys and semimetals, every crystal of over 24 atoms, and those with Pr, Nd or a noble gas.", "properties": {"work of separation": {"bar": "missed, with an error in a change of 1.18 J/m², against a bar of 0.45 and 1.44 for predicting no change", "least_change_taken_as_resolved": "1.45 J/m²"}, "contact potential": {"bar": "missed, with an error in a change of 0.41 eV, against a bar of 0.30 and 0.82 for predicting no change", "least_change_taken_as_resolved": "0.45 eV"}}}, "no_result": "In the learned potential PET-MAD the two crystals' atoms mix at once, so the search found no abrupt interface."}